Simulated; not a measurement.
{"formula": "Lu2O3", "space_group": "R-3c", "property": "band gap under pressure", "method": {"name": "r²SCAN, from cells of slightly less and more volume with the shape and atoms relaxed, at 0 K", "program": "dft", "known_error": "In our tests of r²SCAN on nine mostly stiff crystals without moments, the gap's dE/d ln V was on average 1.0 eV from the measured one and its dE/dP 7 meV per GPa, though a soft crystal's error per GPa can be many times that."}, "notes": ["The remaining notes are on the crystal's structure and ground state.", "The gap in r²SCAN is typically 20 to 30% too narrow, by our tests."], "caution": "Some of these results are doubtful; see the notes after them.", "values": {"gap_slope_with_pressure_meV_per_GPa": 0.5, "gap_slope_with_log_volume_eV": -0.09, "least_direct_gap_slope_with_log_volume_eV": -0.09, "hydrostatic_bulk_modulus_GPa": 162}, "measured": ["Measured on Lu2O3 (Mn2O3 type, Ia-3): bulk modulus 138.96 GPa (polycrystal, 293 K, isothermal, 96% dense, resonance).", "Measured on Lu2O3 (Ia-3): bulk modulus 139 GPa (293 K)."], "structure": {"cell": {"a": 5.631, "c": 14.852}, "sites": [["Lu", "12c", 0, 0, 0.1426], ["O", "18e", 0.2946, 0, 0.25]], "relaxed_in": "r²SCAN", "starting_structure": "a calculated one from the Alexandria database"}, "ground_state": {"method": "r²SCAN", "program": "dft", "energy_above_hull_meV_per_atom": 44, "band_gap_eV": 4.6, "magnetic_order": "none"}, "notes_on_the_results": {"notes": ["With 2% less and more volume (steps of 0.02 in ln V), and the shape and atoms relaxed, the pressure changes by +3.35 and −3.12 GPa, which is a bulk modulus of 162 GPa. Each 1% of volume changes a by 0.25% and c by 0.51%.", "The r²SCAN gap changes by −2 meV when squeezed and by −5 meV when stretched, so dE/d ln V is −0.09 eV and dE/dP is 0.5 meV per GPa. The two sides differ, so that slope is rough.", "The gap stays direct, so the least direct gap has nearly the same slope.", "A slope of under 1 eV in the volume is within the method's error, so even its sign is unsure.", "The remaining notes are on the crystal's structure and ground state.", "The crystal lies 44 meV per atom above another structure of this formula, a measured one (COD 1537844) in space group Ia-3."]}, "run_times": {"this_property": ["r²SCAN relaxation in a fixed cell, 5 runs (10 atoms, 7×7×7 k-mesh): from 4 s (1 step) to 11 s (3 steps) on 16 vCPUs (AMD EPYC), summing to 39 s.", "r²SCAN single point with band energies, 3 runs (10 atoms, 4×4×4 k-mesh, bands at 35 k-points): 10 s each on 4 vCPUs (AMD EPYC), summing to 30 s.", "Together these used 12 vCPU-minutes."]}}